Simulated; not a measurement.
{"formula": "Na3FeRh2O6", "space_group": "C2/m", "property": "magnetic ground state among collinear orders", "method": {"name": "r²SCAN+U (U = 2.5 eV on Fe)", "program": "dft", "known_error": "On oxides and halides with a U in our tests, it told rightly whether a magnet has a net moment or is an antiferromagnet in 158 of 184, missed measured ordered moments by 0.3 μB on average, and gave an order to 10 of 11 that really have none. Its competing phases and elements may have used any of our builds. Put on one zero, their energies agreed within 0.13 meV per atom in nine of ten, but about one magnetic run in fifty ended in another state."}, "notes": ["The moments are spins alone, and a site's is that within a sphere whose radius is about 0.4 of its atom's shortest bond.", "A label such as O1 counts that element's sites, in the structure's order.", "In our tests on oxides, the gap in r²SCAN with a U missed measured ones by 0.5 eV on average, and was about as often too wide as too narrow."], "caution": "Some of these results are doubtful; see the notes after them.", "values": {"magnetic_order": "antiferromagnetic", "kind_of_order_is_decided_in_this_method": true, "net_moment_μB_per_formula_unit": 0.0, "site_moments_μB": {"Fe": [4.0, -4.0], "O1": [0.11, -0.11], "O2": [0.11, -0.11]}, "list_of_orders": [{"order": "the ground state's order (spins opposed in none of the Fe–Fe pairs at 5.32 Å, all at 5.51 Å and all at 6.32 Å)", "energy_meV_per_magnetic_atom": -0.7}, {"order": "parallel spins", "energy_meV_per_magnetic_atom": 0}, {"order": "spins opposed in 2/3 of the Fe–Fe pairs at 5.32 Å, none at 5.51 Å and all at 6.32 Å", "energy_meV_per_magnetic_atom": 1.6}, {"order": "spins opposed in 2/3 of the Fe–Fe pairs at 5.32 Å, half at 5.51 Å and half at 6.32 Å", "energy_meV_per_magnetic_atom": 1.6}]}, "structure": {"cell": {"a": 5.324, "b": 9.221, "c": 5.515, "beta": 108.75}, "sites": [["Na", "2a", 0, 0, 0], ["Na", "4g", 0, 0.3305, 0], ["Fe", "2d", 0, 0.5, 0.5], ["Rh", "4h", 0, 0.1666, 0.5], ["O", "4i", 0.2362, 0, 0.7037], ["O", "8j", 0.2334, 0.3342, 0.7029]], "relaxed_in": "r²SCAN+U (U = 2.5 eV on Fe)", "starting_structure": "a calculated one from the Alexandria database"}, "ground_state": {"method": "r²SCAN+U", "program": "dft", "energy_above_hull_meV_per_atom": 0}, "notes_on_the_results": {"notes": ["By their coarse meshes of k-points, the list's energies can be several meV off.", "Spins are parallel out to 5.32 Å, and opposed in all of the Fe–Fe pairs at 5.51 Å and in all at 6.32 Å. The spins form alternating (001) layers, 5.2 Å apart.", "This is the lowest state found from eight collinear starts. The list's distances and energies, per Fe, are from rougher runs with fewer k-points, on the structure relaxed from parallel spins. With the full k-points, and relaxed only where that promised a gain, this state lies 0.7 meV per Fe below parallel spins. Relaxing this order promised next to no gain, so its structure is the one to which the parallel start relaxed. The list leaves out further states, from +1.8 up."]}}